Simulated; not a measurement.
{"formula": "Ni2MnTi3(PO4)6", "space_group": "R3", "property": "lattice thermal conductivity", "of": {"temperature_K": 300}, "method": {"name": "the phonons' Boltzmann equation with three-phonon, four-phonon and isotope scattering but none by spins, and wave-like tunnelling between branches, on forces from r²SCAN+U", "program": "The DFT code, phono3py 4.13 and FourPhonon 1.3, with our own scripts for the force constants", "known_error": "In our test of r²SCAN near 300 K on 44 crystals that are bonded in three dimensions, it lay typically 13% above single crystals' measured values and 50% above polycrystals', and one in ten was off by a factor of 2. None of those was a metal or a magnet, or held hydrogen."}, "notes": ["The crystal is taken as perfectly ordered, and any mixing of its elements on one kind of site, as in a solid solution, would usually lower the conductivity, and greatly if their masses differ widely.", "The conductivity is a mean over directions, for the perfect lattice as it is at 0 K, whether or not that survives to this temperature.", "The force constants were fitted to the forces in 48 randomly displaced supercells, with Born charges found by perturbation theory with PBEsol+U, on the crystal as relaxed in that, with a U of 3.9 eV on Mn and 6.2 eV on Ni.", "The forces are those of the antiferromagnetic state that was calculated, at 0 K. Heat that the spins carry is left out, and so is their scattering of phonons. That scattering would lower the lattice's part, above all where the spins are disordered. In our test at 300 K, MnF₂, MnO and MnTe, and NiO and Fe₂O₃ with a U, came out at 0.7 to 1.4 times their measured conductivities, but Cr₂O₃ at 3.4 times.", "The strongest bonds set the cubic forces' share, which says little of a loosely held atom.", "The carriers' medians are weighted by the heat that each mode carries, and that of the free path needn't be the product of the other two. These medians follow whichever modes still carry the heat, so more scattering can raise them.", "Branches are counted from the lowest at each wavevector.", "The phonons' mesh has 225 wavevectors, and a listed mode's share of the heat is that of all its equivalent wavevectors together. The modes nearest Γ also stand for the longer waves that the mesh misses, so their shares, and those of the lowest frequencies, depend on the mesh. The four-phonon rates are sampled at random, so the lifetime and share of a mode that is scattered mostly that way can be far off.", "Tunnelling between branches is in the conductivity, and is left out of the shares of the heat and of the medians.", "An element's sites are numbered in the order in which the structure lists them.", "The heat capacity and the diffusivity too are the vibrations' alone.", "Wavevectors q are in the reciprocal axes of the conventional cell.", "The remaining notes are on the crystal's structure and ground state.", "In our tests on oxides, the gap in r²SCAN with a U missed measured ones by 0.5 eV on average, and was about as often too wide as too narrow.", "r²SCAN+U can choose the wrong magnetic order, or give one to a crystal that really has none."], "structure": {"cell": {"a": 8.594, "c": 20.383}, "sites": [["Ni", "3a", 0, 0, 0.0004], ["Ni", "3a", 0, 0, 0.4994], ["Mn", "3a", 0, 0, 0.1422], ["Ti", "3a", 0, 0, 0.3519], ["Ti", "3a", 0, 0, 0.6438], ["Ti", "3a", 0, 0, 0.8553], ["P", "9b", 0.0334, 0.365, 0.9129], ["P", "9b", 0.0413, 0.672, 0.4145], ["O", "9b", 0.0047, 0.1909, 0.306], ["O", "9b", 0.0011, 0.8092, 0.8098], ["O", "9b", 0.0171, 0.1787, 0.9246], ["O", "9b", 0.0173, 0.8381, 0.4234], ["O", "9b", 0.1193, 0.4499, 0.8498], ["O", "9b", 0.1622, 0.6932, 0.7336], ["O", "9b", 0.1679, 0.7038, 0.3566], ["O", "9b", 0.1618, 0.4946, 0.244]], "relaxed_in": "r²SCAN+U (U = 2.4 eV on Ni, 1.7 eV on Mn and 1.4 eV on Ti)", "starting_structure": "a calculated one from the Materials Project"}, "values": {"conductivity_W_per_m_K": 2.2, "conductivity_by_axis_W_per_m_K": {"a": 2.3, "b": 2.3, "c": 2.0}, "isotopically_pure_conductivity_W_per_m_K": 2.2, "conductivity_in_100_nm_grains_W_per_m_K": 1.8, "conductivity_by_axis_within_one_100_nm_grain_W_per_m_K": {"a": 1.9, "b": 1.9, "c": 1.6}, "frequency_below_which_heat_is_carried_in_100_nm_grains_cm-1": {"50%": 70, "90%": 195}, "percent_of_heat_by_the_lowest_three_branches_in_100_nm_grains": 70, "lattice_thermal_diffusivity_mm2_per_s": 0.98, "isochoric_heat_capacity_MJ_per_m3_K": 2.25, "heat_carriers": {"median_free_path_nm": 28, "median_speed_km_per_s": 3.7, "median_lifetime_ps": 5.9, "percent_of_heat_capacity_that_carries_half_the_heat": 0.3}, "frequency_below_which_heat_is_carried_cm-1": {"50%": 56, "90%": 166}, "percent_of_heat_by_frequency_cm-1": {"0 to 50": 47, "50 to 100": 34, "100 to 150": 7, "150 to 200": 5, "200 to 250": 2, "250 to 300": 1, "over 300": 4}, "percent_of_heat_by_branch": {"1": 24, "2": 37, "3": 17, "4": 2, "5": 1, "6": 1, "7 to 108": 18}, "modes_that_carry_the_most_heat": [{"branch": 2, "at": "q = (1/5, 0, 0)", "equivalent_wavevectors": 6, "frequency_cm-1": 38, "speed_km_per_s": 4.2, "lifetime_ps": 22, "percent_of_heat": 13.4}, {"branch": 3, "at": "q = (1/5, 0, 0)", "equivalent_wavevectors": 6, "frequency_cm-1": 70, "speed_km_per_s": 6.5, "lifetime_ps": 5.2, "percent_of_heat": 7.4}, {"branch": 2, "at": "q = (0, 1/5, 1/3)", "equivalent_wavevectors": 6, "frequency_cm-1": 43, "speed_km_per_s": 3.9, "lifetime_ps": 15, "percent_of_heat": 6.4}, {"branch": 1, "at": "q = (0, 1/5, 1/3)", "equivalent_wavevectors": 6, "frequency_cm-1": 42, "speed_km_per_s": 3.8, "lifetime_ps": 13, "percent_of_heat": 5.2}, {"branch": 2, "at": "q = (1/5, 0, 1/3)", "equivalent_wavevectors": 6, "frequency_cm-1": 44, "speed_km_per_s": 4.0, "lifetime_ps": 11, "percent_of_heat": 5.1}, {"branch": 1, "at": "q = (1/5, 0, 1/3)", "equivalent_wavevectors": 6, "frequency_cm-1": 42, "speed_km_per_s": 3.7, "lifetime_ps": 11, "percent_of_heat": 4.2}, {"branch": 3, "at": "q = (0, 0, 1/3)", "equivalent_wavevectors": 2, "frequency_cm-1": 40, "speed_km_per_s": 7.3, "lifetime_ps": 12, "percent_of_heat": 4.2}, {"branch": 1, "at": "q = (1/5, 0, 0)", "equivalent_wavevectors": 6, "frequency_cm-1": 34, "speed_km_per_s": 3.3, "lifetime_ps": 8.4, "percent_of_heat": 3.2}], "heat_capacity_weighted_anharmonic_linewidth_percent_of_frequency": 2.8, "cubic_forces_at_classical_thermal_displacements_percent_of_harmonic": 13, "four_phonon_percent_of_heat_carrying_phonons_scattering": 19, "tunnelling_percent_of_conductivity": 31}, "ground_state": {"method": "r²SCAN+U", "program": "dft", "energy_above_hull_meV_per_atom": 36, "magnetic_order": "antiferromagnetic"}, "notes_on_the_results": {"notes": ["The conductivity would be 21% higher without four-phonon scattering, and unchanged in the relaxation-time approximation.", "Our own correction for the longest sound waves, which phono3py's mesh samples poorly, gives 14% of the conductivity.", "The grains' walls are taken to scatter every phonon. The conductivity in grains includes 0.68 W/(m K) of tunnelling, which was calculated again with the walls' scattering added to the modes' widths. The values by axis within one grain include tunnelling.", "Tunnelling isn't calculated again for the mean values without four-phonon scattering and with one isotope of each element, but is held at 0.68 W/(m K).", "By the fitted force constants, the lowest optical mode at Γ is 95 cm⁻¹, with 77% of its kinetic energy on O (31% on O5 and 30% on O1) and 11% on P; and the lowest mode of the waves that double the cell, at q = (1/2, 0, 1/2), is 63 cm⁻¹, with 58% of its kinetic energy on O (18% on O7), 13% on P (11% on P2) and 11% on Ni. A mode can be low because its atoms are heavy, so these shares needn't show which atom is held most loosely.", "A separate calculation of its harmonic spectrum, by frozen waves, found no imaginary mode at its own wavevectors."]}, "run_times": {"this_property": ["Drawing of randomly displaced supercells: 14 s on 4 vCPUs (Intel Xeon).", "r²SCAN+U single point, 32 runs (spin-polarised): from 83 s (288 atoms, 2 k-points) to 15 min (360 atoms, 3 k-points) on 16 vCPUs, summing to 2.4 h.", "r²SCAN+U single point, 18 runs (spin-polarised): from 7 s (288 atoms, 2 k-points) to 28 s (360 atoms, 4 k-points) on one H100 GPU, summing to 3.7 min.", "r²SCAN+U single point, 2 runs (216 atoms, 2 k-points, spin-polarised): 2.5 to 2.9 min each on 4 vCPUs (AMD EPYC).", "PBEsol+U single point (72 atoms, 16 k-points, spin-polarised): 50 s on 4 vCPUs (Intel Xeon 6975P-C).", "PBEsol+U single point (72 atoms, 49 k-points, spin-polarised): 19 s on 16 vCPUs (AMD EPYC).", "PBEsol+U relaxation (72 atoms, 16 k-points, spin-polarised, 8 steps): 49 s on 16 vCPUs (Intel Xeon).", "PBEsol+U single point with band energies (72 atoms, 49 k-points, bands at 25 k-points, spin-polarised): 53 s on 16 vCPUs (AMD EPYC).", "PBEsol+U single point with band energies (72 atoms, 49 k-points, bands at 22 k-points, spin-polarised): 6 s on one H100 GPU.", "PBEsol+U DFPT permittivity and Born charges with their ground state (72 atoms, 32 k-points, further k-points of its own for the field's response, spin-polarised): 9.6 min on 16 vCPUs (Intel Xeon).", "phono3py and FourPhonon, phonon Boltzmann transport with three-phonon scattering and randomly sampled four-phonon processes, after a fit of force constants to given forces (36 atoms, 225 three-phonon q-points): 21 min on 16 vCPUs (AMD EPYC).", "Together these used 48 vCPU-hours and 3.8 min of an H100."]}}